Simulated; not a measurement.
{"formula": "ZrCoBi", "space_group": "F-43m", "property": "point defect", "of": {"defect": "Co vacancy"}, "method": {"name": "r²SCAN supercell at one k-point, searched from several starting structures in PBEsol, corrected for its size, and set against HSE06's band edges", "program": "VASP 6.6.1, with our DFT code for the band edges and the permittivity, and pydefect 0.10.1 for the correction", "known_error": "This sort of defect wasn't checked systematically, but donors' levels deeper than 0.1 eV were 0.4 eV from measured ones on average, and anion vacancies' 0.6 eV; formation energies were 0.5 eV off for Schottky and Frenkel pairs, nearly all in halides, and a like calculation of neutral oxygen vacancies was 0.8 eV off."}, "notes": ["Charges from +3 to −1 were calculated, in a supercell of 48 atoms whose images lie 10.7 Å apart. There, at one mean-value k-point, away from Γ, VASP relaxed eleven defect structures with PBEsol, and then, with r²SCAN, the best at each charge that the defect held. A relaxation stops, often at its first step in the second functional, once it is predicted to gain under 4 meV more in the first or 8 meV in the second, and that gain is counted. One that runs out of steps may have up to 50 meV left. The size correction (after Kumagai and Oba) uses a static permittivity of 28.", "This method can miss carriers that trap themselves on low-spin Co in its oxides, so it may miss one on Co here, and a shallow level may in truth be deep."], "caution": "Some of these results are doubtful; see the notes after them.", "structure": {"cell": {"a": 6.184}, "sites": [["Zr", "4a", 0, 0, 0], ["Co", "4c", 0.25, 0.25, 0.25], ["Bi", "4b", 0.5, 0.5, 0.5]], "relaxed_in": "r²SCAN", "starting_structure": "a calculated one from the Materials Project"}, "values": {"host_band_gap_eV": 1.31, "stable_charges": [1, 0], "transition_levels": [{"charges": "+1/0", "above_valence_band_eV": 1.29, "below_conduction_band_eV": 0.03, "kind": "shallow donor"}], "formation_energy_with_fermi_level_at_valence_band_top_eV": {"+3": 0.29, "+1": -0.14, "0": 1.15}, "formation_energy_with_fermi_level_in_mid_gap_eV": 0.52, "growth_for_these_energies": {"favours_the_defect": "most", "chemical_potentials_from_elements_at_0_K_eV": {"Co": -0.31}, "in_equilibrium_with": ["solid ZrBi from the Materials Project"]}, "opposite_growth": {"chemical_potentials_from_elements_at_0_K_eV": {"Co": 0.0}, "in_equilibrium_with": ["elemental Co"], "adds_to_formation_energy_eV": 0.31}}, "ground_state": {"method": "r²SCAN", "program": "our DFT code", "energy_above_hull_meV_per_atom": 0, "magnetic_order": "none"}, "notes_on_the_results": {"notes": ["Aligned by the mean electrostatic potential, HSE06's valence-band top lies 0.26 eV below r²SCAN's, and its conduction-band bottom 0.08 eV below r²SCAN's, whose gap is 1.13 eV with the supercell's settings. These values leave out spin–orbit coupling, which narrows the ground state's gap by 0.03 eV. Unless it is said below, a deep level stays put while those edges move, so its depth changes by that edge's shift.", "The level (+1/0) is shallow: no deeper state of its electron was found by a search that began in PBEsol, and a hydrogen-like model with a calculated band mass of 1.5 free-electron masses binds it by roughly 0.026 eV.", "At a charge of +1, its 4 nearest Zr (at first 2.68 Å away) move by under 0.05 Å on average, and its 4 nearest Bi (at first 2.68 Å away) move about 0.05 Å inwards.", "These numbers aren't settled, and are only for information. With the Fermi level at the valence-band top, the formation energy came out at 0.06 eV at a charge of +2.", "With the Fermi level less than 0.14 eV above the valence-band top its energy is below zero, so it would form until it had pushed the Fermi level back.", "At a charge of +3, where it isn't stable, the last carriers may be the band's own, which only so small a cell holds near the defect. HSE06 may make the gap of a non-magnetic compound of Co far too wide, as it does pyrite's by over 1 eV, so levels may lie nearer one edge or both than is given. The edges' error also passes into the formation energies of charged states, and of those with a shallow or localised carrier.", "The remaining notes are on the crystal's structure and ground state.", "Spin–orbit coupling narrows the gap in r²SCAN little, if at all. In our tests on such compounds of Pb, Bi or Po, that gap was typically 20 to 30% narrower than HSE06's, which may itself be too wide."]}, "run_times": {"this_property": ["Our DFT code, r²SCAN single point (3 atoms, 6×6×6 k-mesh): 4 s on 4 vCPUs (AMD EPYC).", "Our DFT code, HSE06 single point with band energies (3 atoms, 6×6×6 k-mesh, bands at 2 k-points): 18 s on 16 vCPUs (AMD EPYC).", "Our DFT code, r²SCAN single point with band energies (3 atoms, 7×7×7 k-mesh, bands at 4 k-points): 5 s on 4 vCPUs (AMD EPYC).", "Our DFT code, r²SCAN DFPT Γ-point phonons, permittivity and Born charges with their ground state (3 atoms, 6×6×6 k-mesh, further k-points of its own for the field's response): 10 s on 4 vCPUs (AMD EPYC).", "pydefect, finite-size charge corrections, 12 runs: 2 s each on 4 vCPUs, summing to 24 s.", "Its runs, timed or not, include those on the perfect crystal, and any on an element, but not those behind its hull of competing phases."]}}